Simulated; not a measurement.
{"formula": "Sr2V(PO4)3", "space_group": "C2/c", "property": "refractive index and optical absorption", "method": {"name": "r²SCAN by independent particles, moved to HSE06's gap, without excitons, local fields, phonons or spin–orbit coupling", "program": "dft", "known_error": "In our tests on 54 crystals with direct gaps over 1.2 eV, it missed the refractive index measured below the gap by 3% on average, while Abbe numbers were about a quarter too high, and absorption near the edge was often only half the measured."}, "notes": ["The onsets share the error of HSE06's gap. In our tests on 25 oxides of early transition metals to which it gave 2 to 4 eV, HSE06 missed the measured gap, mostly an edge of absorption, by 0.4 eV on average, and was usually too wide.", "Coordinates of k are in the reciprocal axes of the conventional cell.", "The remaining notes are on the crystal's structure and ground state.", "The gap in r²SCAN is typically 20 to 30% too narrow, by our tests."], "structure": {"cell": {"a": 10.879, "b": 12.17, "c": 8.994, "beta": 127.13}, "sites": [["Sr", "8f", 0.1422, 0.2957, 0.1768], ["V", "4a", 0, 0, 0], ["P", "4e", 0, 0.7984, 0.25], ["P", "8f", 0.2413, 0.4401, 0.554], ["O", "8f", 0.0296, 0.1206, 0.9061], ["O", "8f", 0.1186, 0.0763, 0.2323], ["O", "8f", 0.1395, 0.2656, 0.8113], ["O", "8f", 0.143, 0.3364, 0.4808], ["O", "8f", 0.1622, 0.4548, 0.0303], ["O", "8f", 0.1801, 0.0626, 0.549]], "relaxed_in": "r²SCAN", "starting_structure": "a calculated one from the Alexandria database"}, "values": {"refractive_index_at_long_wavelengths": 2.04, "electronic_permittivity": 4.16, "refractive_index_at_589_nm": 2.38, "refractive_index_at_589_nm_by_polarisation": {"nearly perpendicular to the bc plane": 2.27, "along b": 2.38, "at 6° from c": 2.48}, "birefringence_at_long_wavelengths": 0.103, "birefringence_at_589_nm": 0.212, "abbe_number": null, "onset_of_direct_absorption_at_1_per_μm_eV": 2.28, "onset_above_band_gap_eV": 0.1, "onset_of_direct_absorption_at_10_per_μm_eV": 2.44, "direct_absorption_at_589_nm_per_μm": 0, "efficiency_of_an_ideal_solar_cell_0.5_μm_thick_by_direct_absorption_percent": 16.3}, "ground_state": {"method": "r²SCAN", "program": "dft", "energy_above_hull_meV_per_atom": 100, "magnetic_order": "none"}, "notes_on_the_results": {"notes": ["Every transition is moved up by 0.93 eV, which makes the least direct gap 2.21 eV, as in HSE06. The band gap in HSE06 is 2.18 eV, and without phonons nothing is absorbed between the two.", "The transition across r²SCAN's least direct gap, at the zone-boundary point k = (0, 1, 0), is forbidden or nearly so: its Kane energy 2|p|²/m is under 0.01 eV. No transition at that point up to 3.0 eV higher has a mean Kane energy of 1 eV.", "The polarisations' onsets lie close together: their spread, from where one reaches 1 per μm to where all do, is 0.04 eV.", "Up to 9 eV, the mean ε₂, smoothed by 0.1 eV, has peaks of 6.1 at 2.8 eV, 1.5 at 5.3 eV and 2.0 at 6.9 eV.", "The mean index rises by 0.4106 from 656 to 486 nm, for an Abbe number of 3.4, which doesn't count, since the crystal absorbs at or near those wavelengths.", "Sunlight (AM1.5G) offers 11.0 mA/cm² above the band gap of 2.18 eV, of which a film 500 nm thick on a mirror, with no reflection at its front, absorbs 9.4. With only the radiative loss of a perfect absorber with that gap, a film's efficiency would be 16.3%."]}, "run_times": {"this_property": ["HSE06 single point with band energies (36 atoms, 32 k-points, bands at 4 k-points): 31 s on 32 vCPUs (AMD EPYC).", "r²SCAN single point with independent-particle optics (36 atoms, 36 k-points, 18-point k-mesh for the optics, 254 bands, k·p interpolation between the k-points): 31 s on 16 vCPUs (AMD EPYC).", "r²SCAN single point with independent-particle optics (36 atoms, 36 k-points, 1 k-point for the optics, 76 empty bands): 22 s on 16 vCPUs (AMD EPYC).", "Together these used 31 vCPU-minutes."]}}